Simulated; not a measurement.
{"title": "Selective deposition: binding and first reactions of Ru(EtCp)(dmpd) [(2,4-dimethylpentadienyl)(ethylcyclopentadienyl)ruthenium] on amorphous SiO₂ with 4.1 OH per nm²", "notation": "A star marks what is bound to the surface. EtCp is ethylcyclopentadienyl and dmpd is 2,4-dimethylpentadienyl.", "series": [{"series": "Selective deposition: Ru(EtCp)(dmpd) [(2,4-dimethylpentadienyl)(ethylcyclopentadienyl)ruthenium] on each surface", "what_changes": "the surface"}, {"series": "Selective deposition: each precursor on amorphous SiO₂ with 4.1 OH per nm²", "what_changes": "the precursor"}], "method": {"slab": "The slab was cut from a glass that the learned potential PET-MAD-S 1.6 quenched from the melt, and that r²SCAN+rVV10 relaxed to zero stress. Its lower part is held, and the cut bonds there are capped with H or OH. That potential chose which silanols to condense, and annealed the top, and r²SCAN+rVV10 then chose among several forms. For this record DFT relaxed all but the 34 held atoms of the slab's 101 (Si₂₉H₁₂O₆₀), in a periodic cell of 12.05 by 12.04 Å at 91° (1.45 nm²) that is 32.5 Å high.", "dft": "Plane-wave PAW DFT, with a cutoff of 540 eV (around which the plane waves fade out), the Γ point alone, Gaussian smearing of 0.01 eV and a dipole correction. Each gas is one molecule in a box, at the same cutoff. Structures were converged on r²SCAN+rVV10's own forces, to 0.03 eV/Å unless a doubt says otherwise, by our optimiser, in which a learned potential only chooses the next point. Each energy is then a single point with a search for lower electronic states, magnetic ones included. The values in HSE06-D3(BJ), optB88-vdW, rev-vdW-DF2 and ωB97M-V are such single points on r²SCAN+rVV10's structures, and not those methods' own minima or saddles.", "search_for_poses": "Poses of the whole molecule were proposed by the learned potential PET-MAD-S 1.6.0 and another learned potential, from 240 starts and by brief heating. DFT relaxed 6 of the lowest. The bound state is the lowest that stayed whole, of those and of the reactions' own starts, and a lower one may exist.", "search_for_reactions": "The sorts of reaction were chosen by rule, from the molecule's groups and the face's sites. Each was searched with the potential PET-MAD (PET-MAD-S 1.6, learned from r²SCAN without spin), with D3(BJ) added, from many docked starts at a few sites of each kind and from the lowest poses, by climbing from half-made bonds and by driving them. A second search with a learned potential proposed further paths. DFT followed the likeliest paths of the likeliest sorts, going by their tops and by how firmly their products are held. A product is its own path's, and a lower one may lie at another site. No barrier was searched for between the gas, the bound state and a path's own start. A lower path, or another reaction altogether, may exist.", "warnings": "The optimiser's points go through the program's interface for dynamics, which can warn of a trajectory's energy whenever the search jumps to an unrelated structure. A real change of electronic state at a given structure shows against its single point, and is then listed as a doubt.", "states": "All of these are r²SCAN+rVV10's, unless a key names another method. An atom's number is its place in the cell, and a bonded neighbour is any atom within about 1.3 times the sum of the covalent radii, which at a saddle can be a mere contact. Energies count from the surface before the step, with any arriving gas far away. An imaginary wavenumber is from DFT's curvature along a direction that the optimiser's model gave, so its size is a lower limit. A slab's gap and edges are those of the whole thin slab at its k-points, surface states and underside included, so they aren't the material's own. Where a molecule has no bound empty level, its LUMO is a state of its box. The dipole is the whole cell's, and is positive where its positive end is on top. Lists of vibrations hold the other atoms still, and so can give a smaller imaginary one. Positions are those of the molecule and the atoms that hold it, with the vacuum along +z."}, "known_errors": ["This method's transition states missed our check against measurements: r²SCAN+rVV10 put 18 of 19, mostly of small molecules on silicon and metals, lower against the gas than experiments do, and was off by 0.38 eV on average (76% of their mean size, or 3.7 decades in a rate at 250 °C), and rev-vdW-DF2 by 0.30 eV (59%). A second check judged r²SCAN+rVV10's mean errors by pass marks that we fixed beforehand. Its measurements are mostly of small molecules, and its desorptions mostly of weakly bound ones, near 200 K. The 55 free-energy barriers to desorption from metals were 22% off, mostly too high, which passes, but is no better than guessing one value for all (rev-vdW-DF2 was 30% off, mostly too low, and misses). Without Au and Ag r²SCAN+rVV10's error is 32%, which would miss. The 31 on bare oxides and graphite were 18% off, which passes (rev-vdW-DF2 was 29% off, and misses). The 20 prefactors of desorption were 1.5 decades off, mostly too high, which only just passes, but is no better than guessing one value for all. The 16 free-energy barriers to a first reaction on metals were 26% off, mostly too low, which misses (rev-vdW-DF2 was 26% off, mostly too low, and misses). The 14 free-energy barriers to a layer's decomposition on metals were 51% off, mostly too high, which misses, and is no better than guessing one value for all (rev-vdW-DF2 was 50% off, and misses). The worst was four times too high, in a perfect layer that left its fragments no free site, and 3 more layers gave no value. The 10 chances that a precursor reacts at a collision were 4.2 decades off, too high in 8, which misses, and is no better than guessing one value for all (rev-vdW-DF2 was 4.0 decades off, too high in 8, and misses). About half of those references are our estimates from the dose that saturates a face, whereas the calculation is for its best site. The 12 chances that H₂ or CH₄ reacts at a collision with a metal were 1.6 decades off, too high in 12, which passes (rev-vdW-DF2 was 1.0 decades off, too high in 10, and passes). The 43 full layers' densities were 27% off, which misses. On metals the outcome was right for 42 of 43 molecules that react on heating, and 18 of 27 that leave whole, which misses. Another 5 of its slowest cases hadn't ended. No rate was checked for a precursor of Mo, Ru or Hf, on a native oxide, or for any precursor on a layer.", "In r²SCAN+rVV10, 39 bound states moved by 0.02 eV on average (1% of the binding), and by 0.2 eV at most. The tops of 34 fastest reactions moved by 0.11 eV (11% of the barrier): four were lower by 0.1 to 0.5 eV, and three were higher, the worst by 0.8 and 1.2 eV. Once a slower reaction's top fell by 0.5 eV, which made it the fastest. Both searches share their potentials and their rules for sites, so they can miss the same path.", "Outside the rates, energies are electronic ones, extrapolated to no smearing, with no zero-point, thermal or entropy terms and no spin–orbit coupling. They hold for this slab and coverage, and the slab's size wasn't varied for this case.", "The face is one ideal slab, without steps, defects or impurities other than any that its description names, and it carries one such molecule in each cell.", "These are calculated steps on ideal slabs, and no forecast of whether or where a film grows, even where the methods agree. A rule that we built on such steps called 22 of 50 published cases of selective deposition rightly (44%), where always saying “no selectivity” gets 25.", "The SiO₂ slab isn't in its lowest form. The values here count from the slab as it was prepared, unless they say otherwise."], "doubts": ["This is one patch of 1.5 nm² of one glass, whose sites differ from each other and from other patches'. It has strained small rings, and hollows about 5 Å deep."], "binding": {"value": {"quantity": "adsorption energy, which is negative where it binds. With its sign turned it's the barrier to desorption, if none lies in the way of adsorption", "eV": {"r²SCAN+rVV10": -1.24, "HSE06-D3(BJ)": -1.34, "optB88-vdW": -1.44, "rev-vdW-DF2": -1.13, "ωB97M-V": -1.32}, "agreement": "The slab's 5 methods with dispersion agree on the sign, and span 0.31 eV, or 25% of r²SCAN+rVV10's value."}, "relaxed_poses_above_the_lowest_in_r²SCAN+rVV10_eV": "0.00, 0.00, 0.00, 0.00, 0.06, 0.08. These are the relaxations' own energies, before any search for a lower magnetic state.", "shortest_distances_Å": {"its Ru to the face's H": 2.57}, "states": {"the surface alone": {"bonded_neighbours_Å": {"H101": "O100 0.96"}, "bader_charges_e": {"H101": 0.62}, "gap_eV": {"r²SCAN+rVV10": 6.22, "HSE06-D3(BJ)": 7.34}, "band_edges_from_the_vacuum_eV": {"r²SCAN+rVV10": {"highest_filled": -8.15, "lowest_empty": -1.93}, "HSE06-D3(BJ)": {"highest_filled": -9.09, "lowest_empty": -1.75}}, "dipole_e_Å": -0.49}, "the free molecule": {"bonded_neighbours_Å": {"Ru102": "10 C at 2.15 to 2.25", "C125": "H135 1.08, H136 1.09, C123 1.43, Ru102 2.16"}, "bader_charges_e": {"Ru102": 0.73, "C125": -0.12}, "homo_lumo_gap_eV": {"r²SCAN+rVV10": 3.93, "HSE06-D3(BJ)": 4.75}}, "the bound molecule": {"bonded_neighbours_Å": {"H101": "O100 0.99", "Ru102": "10 C at 2.16 to 2.25", "C125": "H135 1.08, H136 1.09, C123 1.43, Ru102 2.19"}, "bader_charges_e": {"H101": 0.62, "Ru102": 0.68, "C125": -0.15, "sum over the atoms from the gas": 0.09}, "gap_eV": {"r²SCAN+rVV10": 3.48, "HSE06-D3(BJ)": 4.35}, "dipole_e_Å": -0.21}}, "vibrations": {"method": "r²SCAN+rVV10, harmonic, with imaginary wavenumbers written as negative", "moving_atoms": "C14H20Ru", "zero_point_energy_less_the_reactants_eV": 0.05, "wavenumbers_per_cm": [3231, 3224, 3217, 3209, 3178, 3168, 3130, 3110, 3108, 3105, 3097, 3094, 3078, 3077, 3075, 3048, 3025, 3017, 3011, 3011, 1518, 1509, 1507, 1500, 1492, 1489, 1484, 1479, 1478, 1463, 1459, 1425, 1406, 1400, 1396, 1392, 1388, 1386, 1376, 1340, 1304, 1292, 1252, 1223, 1207, 1092, 1084, 1079, 1074, 1060, 1050, 1046, 1038, 1034, 1016, 1004, 995, 992, 949, 937, 921, 912, 887, 881, 877, 849, 843, 839, 830, 805, 783, 642, 621, 609, 600, 569, 539, 460, 444, 442, 435, 414, 395, 381, 375, 337, 308, 268, 244, 236, 220, 216, 191, 187, 151, 130, 122, 94, 75, 59, 55, 45, 37, 25, 19]}, "positions_Å": "O100 11.14 5.24 15.80; H101 11.92 4.83 16.25; Ru102 13.77 3.50 17.42; C103 14.12 1.74 16.15; C104 15.35 2.01 16.81; C105 16.08 1.04 17.69; C106 17.03 1.68 18.69; C107 15.77 3.32 16.42; C108 14.81 3.84 15.51; C109 13.78 2.87 15.33; H110 13.56 0.82 16.22; H111 15.35 0.41 18.19; H112 16.66 0.38 17.03; H113 16.49 2.36 19.36; H114 17.81 2.25 18.19; H115 17.51 0.92 19.30; H116 16.67 3.82 16.75; H117 14.87 4.81 15.04; H118 12.93 2.95 14.66; C119 11.78 3.20 18.28; C120 12.78 2.85 19.23; C121 12.84 1.45 19.78; C122 13.82 3.75 19.60; C123 14.14 4.98 18.95; C124 15.49 5.59 19.23; C125 13.27 5.55 17.98; H126 11.14 2.37 17.99; H127 11.23 4.13 18.37; H128 12.48 0.73 19.04; H129 12.19 1.36 20.66; H130 13.85 1.16 20.08; H131 14.59 3.34 20.26; H132 16.23 4.85 19.53; H133 15.40 6.34 20.02; H134 15.86 6.12 18.34; H135 12.22 5.69 18.21; H136 13.69 6.38 17.41"}, "reactions": [{"sort": "exchange of its dmpd with the face's O–H", "equation": "O–H* + Ru(EtCp)(dmpd) → O–Ru(EtCp)* + Hdmpd", "outcome": "All the structures that it had calculated, on any proposed path, were then linked to their near neighbours. The top that is given is the highest structure on the lowest such chain from the whole molecule to a product of this sort, perhaps at another site. That product lies at about -0.9 eV in r²SCAN+rVV10, but the products that are given are the first search's. Any doubts or notes on a saddle or a path are the first search's. The product has a lower form, which a learned potential found and DFT relaxed, and the way to it wasn't calculated.", "doubts": ["Its top is the highest structure on the lowest way through all that DFT's search calculated, and may be no true saddle."], "values": [{"quantity": "barrier, from the bound molecule to the approximate top", "eV": {"r²SCAN+rVV10": 0.69, "HSE06-D3(BJ)": 0.78, "optB88-vdW": 0.61, "rev-vdW-DF2": 0.62, "ωB97M-V": 0.87}, "agreement": "The slab's 5 methods with dispersion span 0.26 eV, or 38% of r²SCAN+rVV10's value."}, {"quantity": "energy of the approximate top, from the reactants apart", "eV": {"r²SCAN+rVV10": -0.56, "HSE06-D3(BJ)": -0.56, "optB88-vdW": -0.83, "rev-vdW-DF2": -0.5, "ωB97M-V": -0.45}, "agreement": "The slab's 5 methods with dispersion agree on the sign, and span 0.38 eV, or 68% of r²SCAN+rVV10's value."}, {"quantity": "reaction energy with all the products on the surface, from the reactants apart", "eV": {"r²SCAN+rVV10": -1.03, "HSE06-D3(BJ)": -0.9, "optB88-vdW": -1.33, "rev-vdW-DF2": -0.87, "ωB97M-V": -1.01}, "agreement": "The slab's 5 methods with dispersion agree on the sign, and span 0.46 eV, or 45% of r²SCAN+rVV10's value."}, {"quantity": "reaction energy with the by-product in the gas, from the reactants apart", "eV": {"r²SCAN+rVV10": 0.88, "HSE06-D3(BJ)": 0.8, "optB88-vdW": 0.59, "rev-vdW-DF2": 0.98, "ωB97M-V": 0.68}, "agreement": "The slab's 5 methods with dispersion agree on the sign, and span 0.39 eV, or 44% of r²SCAN+rVV10's value."}, {"quantity": "the same, with the product in its settled form", "eV": {"r²SCAN+rVV10": 0.78, "HSE06-D3(BJ)": 0.65, "optB88-vdW": 0.48, "rev-vdW-DF2": 0.84, "ωB97M-V": 0.59}, "agreement": "The slab's 5 methods with dispersion agree on the sign, and span 0.36 eV, or 46% of r²SCAN+rVV10's value."}, {"quantity": "desorption energy of the by-product, which includes the surface's relaxation afterwards, with no barrier searched for", "eV": {"r²SCAN+rVV10": 1.91, "HSE06-D3(BJ)": 1.7, "optB88-vdW": 1.92, "rev-vdW-DF2": 1.85, "ωB97M-V": 1.69}, "agreement": "The slab's 5 methods with dispersion agree on the sign, and span 0.23 eV, or 12% of r²SCAN+rVV10's value."}], "states": [{"state": "the approximate top", "lengths_Å": {"H99–C125": 1.49, "Ru102–O98": 3.18, "O98–H99": 1.45, "Ru102–O96": 4.64, "Ru102–C119": 2.17, "Ru102–C120": 2.18, "Ru102–C122": 2.21, "Ru102–C123": 2.15, "Ru102–C125": 2.22}, "bonded_neighbours_Å": {"O96": "H97 1.03, Si72 1.60", "O98": "Si74 1.58", "H99": "Ru102 1.92", "Ru102": "H99 1.92, 10 C at 2.15 to 2.25", "C119": "H127 1.08, H126 1.09, C120 1.42, Ru102 2.17", "C120": "C119 1.42, C122 1.43, C121 1.50, Ru102 2.18", "C122": "H131 1.09, C123 1.42, C120 1.43, Ru102 2.21", "C123": "C122 1.42, C125 1.45, C124 1.50, Ru102 2.15", "C125": "H136 1.08, H135 1.09, C123 1.45, Ru102 2.22"}, "bader_charges_e": {"O96": -1.54, "O98": -1.5, "H99": 0.31, "Ru102": 0.77, "C119": -0.11, "C120": -0.07, "C122": -0.1, "C123": -0.07, "C125": -0.17}, "gap_eV": {"r²SCAN+rVV10": 3.86, "HSE06-D3(BJ)": 4.97}, "dipole_e_Å": 0.22}, {"state": "the path's end", "is": "a minimum", "energy_eV": -1.03, "lengths_Å": {"H97–C125": 1.09, "Ru102–O96": 2.13, "O96–H97": 2.43, "Ru102–C119": 2.18, "Ru102–C120": 2.18, "Ru102–C122": 2.16, "Ru102–C123": 2.28, "Ru102–C125": 3.2}, "bonded_neighbours_Å": {"O96": "Si72 1.59, Ru102 2.13", "H97": "C125 1.09", "Ru102": "O96 2.13, 9 C at 2.16 to 2.28", "C119": "H127 1.08, H126 1.09, C120 1.41, Ru102 2.18", "C120": "C119 1.41, C122 1.43, C121 1.50, Ru102 2.18", "C122": "H131 1.09, C123 1.42, C120 1.43, Ru102 2.16", "C123": "C122 1.42, C125 1.51, C124 1.51, Ru102 2.28", "C125": "H135 1.09, H97 1.09, H136 1.10, C123 1.51"}, "bader_charges_e": {"O96": -1.49, "H97": 0.03, "Ru102": 0.92, "C119": -0.13, "C120": -0.07, "C122": -0.11, "C123": -0.06, "C125": 0.06}, "gap_eV": {"r²SCAN+rVV10": 3.0, "HSE06-D3(BJ)": 4.13}, "dipole_e_Å": 0.11}, {"state": "the surface after the step", "is": "a minimum", "lengths_Å": {"Ru102–O96": 2.06}, "bonded_neighbours_Å": {"O96": "Si72 1.59, Ru102 2.06", "Ru102": "O96 2.06, O98 2.28, C108 2.06, C109 2.08, C107 2.10, C103 2.10, C104 2.15"}, "bader_charges_e": {"O96": -1.5, "Ru102": 0.81}, "gap_eV": {"r²SCAN+rVV10": 2.51, "HSE06-D3(BJ)": 3.83}, "band_edges_from_the_vacuum_eV": {"r²SCAN+rVV10": {"highest_filled": -4.85, "lowest_empty": -2.34}, "HSE06-D3(BJ)": {"highest_filled": -5.61, "lowest_empty": -1.78}}, "dipole_e_Å": -0.38, "other_bonds_since_the_reactants": "O98–Ru102 formed"}, {"state": "the settled product", "bonded_neighbours_Å": {"O96": "Si72 1.59, Ru102 2.07", "Ru102": "O96 2.07, O98 2.23, C108 2.09, C107 2.10, C103 2.11, C109 2.11, C104 2.15"}, "bader_charges_e": {"O96": -1.51, "Ru102": 0.8}, "gap_eV": {"r²SCAN+rVV10": 2.51, "HSE06-D3(BJ)": 3.85}, "dipole_e_Å": -0.23}], "vibrations_at_its_top": {"method": "r²SCAN+rVV10, harmonic, with imaginary wavenumbers written as negative", "moving_atoms": "C14H21ORu", "zero_point_energy_less_the_reactants_eV": -0.09, "wavenumbers_per_cm": [3249, 3230, 3217, 3213, 3206, 3182, 3140, 3127, 3114, 3113, 3111, 3104, 3100, 3100, 3091, 3052, 3032, 3030, 3026, 2995, 1517, 1507, 1502, 1495, 1489, 1484, 1482, 1474, 1468, 1464, 1447, 1429, 1412, 1402, 1399, 1394, 1387, 1386, 1374, 1337, 1314, 1289, 1284, 1252, 1223, 1221, 1180, 1090, 1080, 1075, 1068, 1055, 1051, 1046, 1037, 1024, 1017, 999, 991, 964, 956, 933, 917, 907, 883, 877, 861, 855, 839, 836, 823, 809, 785, 729, 645, 616, 614, 597, 571, 517, 474, 457, 443, 433, 425, 412, 394, 382, 376, 336, 328, 304, 274, 260, 248, 230, 224, 208, 200, 160, 135, 130, 101, 84, 62, 56, 50, 32, 23, 21, -1028]}, "positions_Å": {"the approximate top": "Si72 8.35 6.37 14.74; Si74 7.33 1.96 14.86; O96 8.59 5.05 15.60; H97 7.98 4.23 15.75; O98 7.19 3.01 16.03; H99 5.88 3.63 16.12; Ru102 4.43 3.93 17.34; C103 4.43 2.95 19.28; C104 4.03 4.31 19.51; C105 2.75 4.74 20.14; C106 2.28 6.13 19.73; C107 5.13 5.13 19.10; C108 6.17 4.30 18.63; C109 5.75 2.93 18.75; H110 3.82 2.08 19.49; H111 1.98 4.00 19.91; H112 2.89 4.71 21.23; H113 2.12 6.19 18.65; H114 3.01 6.90 20.00; H115 1.34 6.38 20.22; H116 5.15 6.21 19.12; H117 7.11 4.63 18.22; H118 6.33 2.07 18.46; C119 3.56 2.37 16.10; C120 2.55 3.33 16.41; C121 1.33 2.92 17.18; C122 2.73 4.72 16.18; C123 3.95 5.36 15.82; C124 4.08 6.85 15.97; C125 5.08 4.60 15.33; H126 3.42 1.38 16.53; H127 4.06 2.35 15.15; H128 1.55 2.07 17.83; H129 0.55 2.59 16.48; H130 0.91 3.74 17.77; H131 1.94 5.37 16.55; H132 3.27 7.27 16.57; H133 4.06 7.32 14.99; H134 5.04 7.10 16.43; H135 4.91 3.91 14.50; H136 5.94 5.23 15.15", "the surface after the step": "Si72 8.31 6.32 14.77; Si74 7.35 1.93 14.84; O96 7.46 5.34 15.70; O98 7.22 2.96 16.09; H99 7.75 3.82 16.05; Ru102 5.61 4.46 15.50; C103 3.65 5.15 15.83; C104 3.59 3.74 15.57; C105 3.01 2.67 16.44; C106 3.04 3.00 17.93; C107 4.18 3.53 14.29; C108 4.59 4.80 13.74; C109 4.24 5.81 14.70; H110 3.32 5.64 16.74; H111 1.97 2.49 16.12; H112 3.55 1.74 16.25; H113 2.43 3.88 18.15; H114 4.06 3.21 18.26; H115 2.65 2.17 18.52; H116 4.32 2.56 13.82; H117 5.07 4.95 12.79; H118 4.40 6.87 14.60"}}, {"sort": "exchange of its EtCp with the face's O–H", "equation": "O–H* + Ru(EtCp)(dmpd) → O–Ru(dmpd)* + EtCpH", "outcome": "All the structures that it had calculated, on any proposed path, were then linked to their near neighbours. The top that is given is the highest structure on the lowest such chain from the whole molecule to a product of this sort, perhaps at another site. That product is the one given on the surface. Any doubts or notes on a saddle or a path are the first search's. The by-product was then taken away and the rest relaxed by DFT, with no saddle for its leaving searched for.", "doubts": ["Its top is the highest structure on the lowest way through all that DFT's search calculated, and may be no true saddle.", "Some of these results are doubtful; see the notes after them."], "values": [{"quantity": "barrier, from the bound molecule to the approximate top", "eV": {"r²SCAN+rVV10": 1.46, "HSE06-D3(BJ)": 1.7, "optB88-vdW": 1.18, "rev-vdW-DF2": 1.38, "ωB97M-V": 1.65}, "agreement": "The slab's 5 methods with dispersion span 0.52 eV, or 36% of r²SCAN+rVV10's value."}, {"quantity": "energy of the approximate top, from the reactants apart", "eV": {"r²SCAN+rVV10": 0.22, "HSE06-D3(BJ)": 0.35, "optB88-vdW": -0.26, "rev-vdW-DF2": 0.25, "ωB97M-V": 0.33}, "agreement": "The slab's 5 methods with dispersion disagree on the sign, and span 0.61 eV, or 277% of r²SCAN+rVV10's value."}, {"quantity": "reaction energy with all the products on the surface, from the reactants apart", "eV": {"r²SCAN+rVV10": -0.38, "HSE06-D3(BJ)": -0.18, "optB88-vdW": -0.75, "rev-vdW-DF2": -0.31, "ωB97M-V": -0.09}, "agreement": "The slab's 5 methods with dispersion agree on the sign, and span 0.66 eV, or 174% of r²SCAN+rVV10's value."}, {"quantity": "reaction energy with the by-product in the gas, from the reactants apart", "eV": {"r²SCAN+rVV10": 1.13, "HSE06-D3(BJ)": 1.25, "optB88-vdW": 0.97, "rev-vdW-DF2": 1.2, "ωB97M-V": 1.26}, "agreement": "The slab's 5 methods with dispersion agree on the sign, and span 0.29 eV, or 26% of r²SCAN+rVV10's value."}, {"quantity": "desorption energy of the by-product, which includes the surface's relaxation afterwards, with no barrier searched for", "eV": {"r²SCAN+rVV10": 1.51, "HSE06-D3(BJ)": 1.42, "optB88-vdW": 1.72, "rev-vdW-DF2": 1.51, "ωB97M-V": 1.34}, "agreement": "The slab's 5 methods with dispersion agree on the sign, and span 0.38 eV, or 25% of r²SCAN+rVV10's value."}], "states": [{"state": "the approximate top", "lengths_Å": {"H99–C103": 1.09, "Ru102–O98": 2.62, "O98–H99": 2.32, "Ru102–C103": 2.77, "Ru102–C104": 2.44, "Ru102–C107": 2.24, "Ru102–C108": 2.21, "Ru102–C109": 2.33}, "bonded_neighbours_Å": {"O98": "Si74 1.57", "H99": "C103 1.09", "Ru102": "9 C at 2.12 to 2.44", "C103": "H99 1.09, H110 1.10, C104 1.50, C109 1.50", "C104": "C107 1.39, C105 1.49, C103 1.50, Ru102 2.44", "C107": "H116 1.08, C104 1.39, C108 1.45, Ru102 2.24", "C108": "H117 1.08, C109 1.39, C107 1.45, Ru102 2.21", "C109": "H118 1.08, C108 1.39, C103 1.50, Ru102 2.33"}, "bader_charges_e": {"O98": -1.53, "H99": 0.07, "Ru102": 0.83, "C103": 0.04, "C104": -0.08, "C107": -0.11, "C108": -0.08, "C109": -0.1}, "gap_eV": {"r²SCAN+rVV10": 2.49, "HSE06-D3(BJ)": 3.6}, "dipole_e_Å": 0.16}, {"state": "the products together on the surface", "bonded_neighbours_Å": {"O98": "Si74 1.58, Ru102 2.19", "H99": "C103 1.09", "Ru102": "8 C at 2.10 to 2.38, O98 2.19", "C103": "H99 1.09, H110 1.10, C104 1.50, C109 1.51", "C104": "C107 1.37, C105 1.48, C103 1.50", "C107": "H116 1.08, C104 1.37, C108 1.45, Ru102 2.38", "C108": "H117 1.08, C109 1.43, C107 1.45, Ru102 2.10", "C109": "H118 1.08, C108 1.43, C103 1.51, Ru102 2.18"}, "bader_charges_e": {"O98": -1.51, "H99": 0.03, "Ru102": 0.94, "C103": 0.06, "C104": -0.06, "C107": -0.09, "C108": -0.11, "C109": -0.12}, "gap_eV": {"r²SCAN+rVV10": 2.83, "HSE06-D3(BJ)": 3.83}, "dipole_e_Å": 0.06}, {"state": "the product without its by-product", "bonded_neighbours_Å": {"O98": "Si74 1.56, Ru102 1.99", "Ru102": "O98 1.99, O96 2.18, C125 2.07, C120 2.10, C119 2.10, C122 2.17, C123 2.17"}, "bader_charges_e": {"O98": -1.5, "Ru102": 0.91}, "gap_eV": {"r²SCAN+rVV10": 2.57, "HSE06-D3(BJ)": 3.84}, "dipole_e_Å": -0.14}], "notes_on_the_results": {"doubts": ["At saddle 2 none of the step's own bonds is clearly forming or breaking: each is either well beyond a bond's length or little changed by the unstable mode, in which H101 moves most. So it's either a very loose saddle or that of another motion on the way, such as a group's turning. Values that rest on it are this path's, and a better path may lie lower."]}}], "rates": {"about": "Rates are by transition-state theory, from each named method's energies on r²SCAN+rVV10's structures, with a value for each temperature. The spread is the range of the methods' logarithms. rev-vdW-DF2 and optB88-vdW are close kin, so their agreement shows little. Gases are ideal, with their translation, rigid rotation, symmetry number and spin. Calculated vibrations are r²SCAN+rVV10's harmonic ones, of the whole molecule and of the surface's light atoms that it engages. A small imaginary one counts as real, and any under 50 cm⁻¹ is raised to that. Estimated vibrations come from a rule of ours, which turns a gas's rigid motions into soft vibrations and is fitted to calculated ones, so their prefactors are only typical ones. On 919 calculated states, most of them outside that fit, it misses the free energy's thermal part by 12% on average (about 13-fold in a rate at 280 °C), and by far more with bulky ligands, so it's shifted to match a like calculated state where there is one. Every site is taken to cover 0.2 nm², to match the calculated one, to ignore its neighbours and to trap each molecule that strikes it while it's empty. Desorption follows from that by detailed balance. “At once” marks a constant over kT/h, about 10¹³ s⁻¹, where this theory fails and no spread is given. A reaction's rate is how fast an unreacted site is converted for good, if that were its only reaction. A product can fall back until its by-product leaves, or until a further step uses it up, which is assumed to take a second. Only the time that a site spends unreacted is counted, so a rate can exceed that step's. The rate includes the wait for a molecule, so it can't exceed the collisions, and methods that all reach that limit may still differ on the barrier. Tunnelling, other conformers and a weakly bound molecule's free gliding are left out, so the spread isn't the whole error. These are single steps on an ideal face, and not rates of growth.", "celsius": [150, 250, 350, 450], "gas_pressure_Pa": 10, "log10_collisions_with_a_site_per_second": [4.2, 4.1, 4.1, 4.1], "the_whole_molecule": {"vibrations": "calculated", "entropy_of_adsorption_J_per_mol_K_at_250_C_and_1_bar": -197, "desorption": {"log10_prefactor_per_second_at_250_C": 18.2, "arrhenius_activation_energy_eV_at_250_C": {"r²SCAN+rVV10": 1.11, "rev-vdW-DF2": 0.99, "optB88-vdW": 1.3, "HSE06-D3(BJ)": 1.21, "ωB97M-V": 1.19}, "log10_rate_constant_per_second": {"r²SCAN+rVV10": [5.0, 7.5, 9.2, 10.4], "rev-vdW-DF2": [6.4, 8.6, 10.2, 11.2], "optB88-vdW": [2.7, 5.7, 7.7, 9.1], "HSE06-D3(BJ)": [3.8, 6.6, 8.4, 9.8], "ωB97M-V": [4.0, 6.8, 8.6, 9.9], "spread": [3.7, 2.9, 2.5, 2.1]}}, "log10_share_of_sites_taken_if_it_did_not_react": {"r²SCAN+rVV10": [-0.9, -3.4, -5.1, -6.4], "rev-vdW-DF2": [-2.2, -4.5, -6.1, -7.2], "optB88-vdW": [0.0, -1.5, -3.6, -5.0], "HSE06-D3(BJ)": [-0.2, -2.4, -4.3, -5.7], "ωB97M-V": [-0.2, -2.6, -4.5, -5.8], "spread": [2.2, 3.0, 2.5, 2.2]}}, "reactions": [{"equation": "O–H* + Ru(EtCp)(dmpd) → O–Ru(EtCp)* + Hdmpd", "note": "An approximate top stands in for its transition state, so its rate is rough. By r²SCAN+rVV10 at 150 °C its product mostly falls back, so its rate rests on the assumed further step, and would be higher if that is quicker.", "vibrations": "calculated", "over_its_transition_state_from_the_bound_molecule": {"log10_prefactor_per_second_at_250_C": 12.7, "arrhenius_activation_energy_eV_at_250_C": {"r²SCAN+rVV10": 0.56, "rev-vdW-DF2": 0.5, "optB88-vdW": 0.48, "HSE06-D3(BJ)": 0.66, "ωB97M-V": 0.74}, "log10_rate_constant_per_second": {"r²SCAN+rVV10": [6.0, 7.3, 8.2, 8.8], "rev-vdW-DF2": [6.8, 7.9, 8.7, 9.2], "optB88-vdW": [6.9, 8.0, 8.8, 9.3], "HSE06-D3(BJ)": [4.9, 6.4, 7.4, 8.1], "ωB97M-V": [3.8, 5.5, 6.7, 7.5], "spread": [3.1, 2.5, 2.1, 1.8]}}, "log10_reverse_rate_constant_per_second": {"r²SCAN+rVV10": [8.8, 9.6, 10.1, 10.5], "rev-vdW-DF2": [10.1, 10.6, 11.0, 11.3], "optB88-vdW": [8.5, 9.4, 9.9, 10.4], "HSE06-D3(BJ)": [10.4, 10.8, 11.2, 11.4], "ωB97M-V": [7.8, 8.7, 9.4, 9.9], "spread": [2.6, 2.1, 1.8, 1.5]}, "desorption_of_its_by_product": {"log10_prefactor_per_second_at_250_C": 19.6, "arrhenius_activation_energy_eV_at_250_C": {"r²SCAN+rVV10": 1.76, "rev-vdW-DF2": 1.7, "optB88-vdW": 1.76, "HSE06-D3(BJ)": 1.54, "ωB97M-V": 1.54}, "log10_rate_constant_per_second": {"r²SCAN+rVV10": [-1.3, 2.7, 5.4, 7.4], "rev-vdW-DF2": [-0.6, 3.3, 5.9, 7.8], "optB88-vdW": [-1.4, 2.7, 5.4, 7.3], "HSE06-D3(BJ)": [1.2, 4.8, 7.2, 8.8], "ωB97M-V": [1.3, 4.8, 7.2, 8.9], "spread": [2.7, 2.1, 1.8, 1.6]}}, "log10_rate_of_first_reaching_its_product_per_site_per_second": {"r²SCAN+rVV10": [4.1, 3.7, 3.0, 2.4], "rev-vdW-DF2": [4.0, 3.3, 2.6, 2.0], "optB88-vdW": [4.2, 4.1, 4.1, 3.9], "HSE06-D3(BJ)": [4.1, 3.7, 3.0, 2.4], "ωB97M-V": [3.5, 2.9, 2.2, 1.7], "spread": [0.7, 1.2, 1.9, 2.2]}, "log10_rate_per_site_per_second_if_it_were_the_only_reaction": {"r²SCAN+rVV10": [-3.7, -3.0, -1.7, -0.8], "rev-vdW-DF2": [-5.4, -3.9, -2.5, -1.4], "optB88-vdW": [-1.6, -0.2, 0.7, 1.3], "HSE06-D3(BJ)": [-4.4, -2.2, -1.0, -0.2], "ωB97M-V": [-2.8, -1.0, 0.0, 0.6], "spread": [3.8, 3.7, 3.2, 2.7]}}, {"equation": "O–H* + Ru(EtCp)(dmpd) → O–Ru(dmpd)* + EtCpH", "note": "An approximate top stands in for its transition state, so its rate is rough.", "vibrations": "calculated and estimated", "over_its_transition_state_from_the_bound_molecule": {"log10_prefactor_per_second_at_250_C": 12.7, "log10_rate_constant_per_second": {"r²SCAN+rVV10": [-3.9, -0.7, 1.4, 3.0], "rev-vdW-DF2": [-2.8, 0.1, 2.1, 3.6], "optB88-vdW": [-0.5, 2.0, 3.7, 5.0], "HSE06-D3(BJ)": [-6.7, -3.0, -0.5, 1.4], "ωB97M-V": [-6.1, -2.5, -0.1, 1.7], "spread": [6.2, 5.0, 4.2, 3.6]}}, "log10_rate_per_site_per_second_if_it_were_the_only_reaction": {"r²SCAN+rVV10": [-9.4, -6.8, -5.1, -4.0], "rev-vdW-DF2": [-10.3, -7.6, -5.8, -4.5], "optB88-vdW": [-8.6, -5.3, -3.8, -2.8], "HSE06-D3(BJ)": [-11.3, -8.0, -6.1, -4.9], "ωB97M-V": [-11.3, -8.1, -6.2, -4.9], "spread": [2.7, 2.8, 2.4, 2.1]}}]}, "run_times": ["placing of the adsorbate's starts, by geometry alone: 5 s on 4 vCPUs (AMD EPYC).", "relaxations with a learned potential, and not DFT, 2 runs (136 atoms): 2 to 126 s each on one shared H100.", "anneals by molecular dynamics, and relaxations with a learned potential, and not DFT, 4 runs (117 to 136 atoms): 32 to 71 s each on one shared H100.", "search for poses with the learned potential PET-MAD-S 1.6.0 and D3 (136 atoms): 1,710 s on 16 vCPUs (AMD EPYC).", "r²SCAN+rVV10 relaxation, with the learned potential PET-MAD choosing the steps, 17 runs (101 to 136 atoms): 36 to 259 s each on 16 vCPUs (AMD EPYC, Intel Xeon).", "r²SCAN+rVV10 single point, with a search for lower electronic states, 30 runs (101 to 136 atoms): 47 to 224 s each on 16 vCPUs (AMD EPYC, Intel Xeon).", "r²SCAN+rVV10 relaxation of a molecule in the DFT code, with the learned potential PET-MAD choosing the steps (35 atoms): 44 s on 16 vCPUs (AMD EPYC).", "r²SCAN+rVV10 single point of a molecule in the DFT code, with a search for lower electronic states (35 atoms): 50 s on 16 vCPUs (AMD EPYC).", "search for the step's paths with the learned potential PET-MAD and D3(BJ), 2 runs (136 atoms): 6,763 to 10,164 s each on 16 vCPUs (AMD EPYC, Intel Xeon).", "first guesses at the step's saddles with the learned potential PET-MAD and D3(BJ), 2 runs (136 atoms): 551 to 578 s each on 16 vCPUs (AMD EPYC).", "searches for saddles and their ends with a learned potential, and not DFT, 6 runs (136 atoms): 40 to 483 s each on one shared H100.", "turning groups about their bonds, with no energies, 2 runs: 3 s each on 4 vCPUs (Intel Xeon).", "checks of the proposed structures with the learned potential PET-MAD and D3(BJ), 2 runs (136 atoms): 423 to 446 s each on 8 vCPUs (AMD EPYC).", "r²SCAN+rVV10 search for saddles and their ends in the DFT code, with the learned potential PET-MAD choosing the steps, 3 runs (136 atoms): 709 to 5,444 s each on 16 vCPUs (AMD EPYC).", "r²SCAN+rVV10 relaxation of a molecule in the DFT code, with the learned potential PET-MAD choosing the steps, 3 runs (17 to 19 atoms): 44 to 54 s each on 8 vCPUs (AMD EPYC).", "r²SCAN+rVV10 single point of a molecule in the DFT code, with a search for lower electronic states, 3 runs (17 to 19 atoms): 47 to 91 s each on 8 vCPUs (AMD EPYC).", "rev-vdW-DF2 single point, with a search for lower electronic states, 5 runs (101 to 136 atoms): 30 to 66 s each on 16 vCPUs (AMD EPYC).", "optB88-vdW single point, with a search for lower electronic states, 5 runs (101 to 136 atoms): 29 to 66 s each on 16 vCPUs (AMD EPYC).", "HSE06-D3(BJ) single point, with a search for lower electronic states, 5 runs (101 to 136 atoms): 13 to 22 s each on one H200.", "ωB97M-V single point, with a search for lower electronic states, 5 runs (101 to 136 atoms): 31 to 54 s each on one H200.", "rev-vdW-DF2 single point of a molecule in the DFT code, with a search for lower electronic states (35 atoms): 26 s on 16 vCPUs (AMD EPYC).", "optB88-vdW single point of a molecule in the DFT code, with a search for lower electronic states (35 atoms): 31 s on 16 vCPUs (AMD EPYC).", "HSE06-D3(BJ) single point of a molecule in the DFT code, with a search for lower electronic states (35 atoms): 14 s on one H100.", "ωB97M-V single point of a molecule in the DFT code, with a search for lower electronic states (35 atoms): 19 s on one H200.", "rev-vdW-DF2 single point of a molecule in the DFT code, with a search for lower electronic states, 3 runs (17 to 19 atoms): 28 to 43 s each on 8 vCPUs (AMD EPYC, Intel Xeon).", "optB88-vdW single point of a molecule in the DFT code, with a search for lower electronic states, 3 runs (17 to 19 atoms): 23 to 44 s each on 8 vCPUs (AMD EPYC).", "HSE06-D3(BJ) single point of a molecule in the DFT code, with a search for lower electronic states, 3 runs (17 to 19 atoms): 32 to 61 s each on 8 vCPUs (AMD EPYC).", "ωB97M-V single point of a molecule in the DFT code, with a search for lower electronic states, 3 runs (17 to 19 atoms): 88 to 166 s each on 8 vCPUs (AMD EPYC).", "rev-vdW-DF2 single points on 6 structures in the DFT code, with a search for lower electronic states (136 atoms): 410 s on 16 vCPUs (AMD EPYC).", "optB88-vdW single points on 6 structures in the DFT code, with a search for lower electronic states (136 atoms): 321 s on 16 vCPUs (AMD EPYC).", "HSE06-D3(BJ) single points on 6 structures in the DFT code, with a search for lower electronic states (136 atoms): 91 s on one H100.", "ωB97M-V single points on 6 structures in the DFT code, with a search for lower electronic states (136 atoms): 259 s on one H100.", "rev-vdW-DF2 single points on 5 structures in the DFT code, with a search for lower electronic states (136 atoms): 202 s on 16 vCPUs (AMD EPYC).", "optB88-vdW single points on 5 structures in the DFT code, with a search for lower electronic states (136 atoms): 349 s on 16 vCPUs (AMD EPYC).", "HSE06-D3(BJ) single points on 5 structures in the DFT code, with a search for lower electronic states (136 atoms): 1,813 s on 16 vCPUs (AMD EPYC).", "a run of the DFT code that needed more memory (136 atoms): 4,522 s on 16 vCPUs (AMD EPYC).", "ωB97M-V single points on 5 structures in the DFT code, with a search for lower electronic states (136 atoms): 183 s on one H200.", "r²SCAN+rVV10 search for saddles and their ends in the DFT code, with the learned potential PET-MAD choosing the steps, 2 runs (136 atoms): 346 to 461 s each on one H200.", "rev-vdW-DF2 single points on 7 structures in the DFT code, with a search for lower electronic states (136 atoms): 503 s on 16 vCPUs (AMD EPYC).", "optB88-vdW single points on 7 structures in the DFT code, with a search for lower electronic states (136 atoms): 503 s on 16 vCPUs (AMD EPYC).", "HSE06-D3(BJ) single points on 7 structures in the DFT code, with a search for lower electronic states (136 atoms): 101 s on one H200.", "ωB97M-V single points on 7 structures in the DFT code, with a search for lower electronic states (136 atoms): 252 s on one H200.", "r²SCAN+rVV10 force constants by finite differences in the DFT code, 16 runs (35 to 136 atoms): 111 to 2,073 s each on 16 vCPUs (AMD EPYC).", "r²SCAN+rVV10 force constants by finite differences in the DFT code, 2 runs (17 to 19 atoms): 529 to 769 s each on 8 vCPUs (AMD EPYC).", "r²SCAN+rVV10 single point, with a search for lower electronic states, 6 runs (101 to 136 atoms): 34 to 986 s each on 32 vCPUs (AMD EPYC, Intel Xeon).", "r²SCAN+rVV10 relaxation, with the learned potential PET-MAD choosing the steps, 4 runs (101 to 136 atoms): 33 to 382 s each on 32 vCPUs (AMD EPYC, Intel Xeon).", "r²SCAN+rVV10 force constants by finite differences in the DFT code, 8 runs (119 to 136 atoms): 399 to 2,772 s each on 32 vCPUs (AMD EPYC, Intel Xeon).", "rev-vdW-DF2 single point, with a search for lower electronic states, 4 runs (119 to 136 atoms): 31 to 113 s each on 32 vCPUs (AMD EPYC, Intel Xeon).", "optB88-vdW single point, with a search for lower electronic states, 4 runs (119 to 136 atoms): 31 to 74 s each on 32 vCPUs (AMD EPYC, Intel Xeon).", "HSE06-D3(BJ) single point, with a search for lower electronic states, 4 runs (119 to 136 atoms): 15 to 18 s each on one H100.", "ωB97M-V single point, with a search for lower electronic states, 4 runs (119 to 136 atoms): 33 to 66 s each on one H100."]}